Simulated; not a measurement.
{"formula": "HfRuGa", "space_group": "P-62m", "property": "plasma frequency and Fermi velocity", "method": {"name": "r²SCAN", "program": "The DFT code and BoltzTraP2 26.3.1", "known_error": "In our tests on 28 metals, its plasma frequencies missed the measured ones by 13% in the median and were mostly too high, most of all in the magnets Fe and FeSn, at 1.7 and 2.6 times the measured."}, "notes": ["BoltzTraP2 interpolated the bands from 315 irreducible k-points. The sums over the Fermi surface are at 300 K, without spin–orbit coupling. The plasma frequency is Drude's, unscreened. All electrons are taken to have one mean free path λ, which isn't calculated. Correlations that make electrons heavier are left out."], "structure": {"cell": {"a": 7.262, "c": 3.248}, "sites": [["Hf", "3f", 0.3902, 0, 0], ["Ru", "1a", 0, 0, 0], ["Ru", "2d", "1/3", "2/3", 0.5], ["Ga", "3g", 0.7249, 0, 0.5]], "relaxed_in": "r²SCAN", "starting_structure": "a calculated one from the Alexandria database"}, "values": {"plasma_frequency_eV": 3.44, "rms_fermi_velocity_1e5_m_per_s": 3.32, "resistivity_times_mean_free_path_1e-16_ohm_m2": 15.3, "lowest_plasma_frequency_eV": 3.29, "highest_plasma_frequency_eV": 3.73, "resistivity_times_mean_free_path_along_best_axis_1e-16_ohm_m2": 13.3, "resistivity_times_mean_free_path_along_worst_axis_1e-16_ohm_m2": 16.5}, "ground_state": {"method": "r²SCAN", "program": "dft", "energy_above_hull_meV_per_atom": 63, "magnetic_order": "none"}, "notes_on_the_results": {"notes": ["The plasma frequency is 3.29 eV in the ab plane and 3.73 along c, with a root mean square of 3.44. On their own k-mesh, these sums have 0.68 states per eV and atom at the Fermi level.", "The resistivity times λ is 16.5 × 10⁻¹⁶ Ω m² in the ab plane and 13.3 along c, with a harmonic mean of 15.3.", "The remaining notes are on the crystal's structure and ground state.", "The crystal lies 63 meV per atom above another structure of this formula, one built by analogy with a form of HfRuSi, in space group P-62m too but with its atoms arranged differently."]}, "run_times": {"this_property": ["r²SCAN single point with band energies, 2 runs (9 atoms, 432 k-points): 40 s (bands at 64 k-points) and 55 s (bands at 132 k-points) on 4 vCPUs (Intel Xeon).", "r²SCAN single point with band energies, 3 runs (9 atoms, 432 k-points): from 33 s to 40 s (both of those: bands at 320 k-points) on 16 vCPUs (Intel Xeon), summing to 1.8 min.", "BoltzTraP2, band interpolation and Boltzmann transport, 3 runs (9 atoms, 5 bands): from 5 s (64 irreducible k-points) to 6 s (315 irreducible k-points) on 4 vCPUs (AMD EPYC), summing to 16 s.", "Together these used 36 vCPU-minutes."]}}